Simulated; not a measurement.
{"formula": "Ba3CaLa2Te6", "space_group": "C2/m", "property": "Bader charges", "method": {"name": "r²SCAN+rVV10, with Bader's analysis of the density", "program": "our DFT code", "known_error": "In our tests on over 100 crystals, our DFT code's and VASP's mean charges of an element differed by 0.01 e in the median, and by about 0.3 e at most, in perchlorates, where our DFT code's match a calculation with all the electrons."}, "notes": ["A Bader charge is not an oxidation state: in a salt it's usually smaller, and in an alloy it also counts how the atoms share the space.", "Our own script averages the atoms' charges, and gives any maximum of the density on a bond between two like atoms of a non-metal or metalloid to those atoms.", "Electrons between the atoms, as in an electride, count as an atom's unless the density has a maximum there.", "The values leave out spin–orbit coupling."], "values": {"mean_charges_e": {"Ba": 1.31, "Ca": 1.46, "La": 1.64, "Te": -1.44}, "mean_basin_volumes_Å3": {"Ba": 29.3, "Ca": 15.3, "La": 25.0, "Te": 49.4}}, "structure": {"cell": {"a": 8.144, "b": 14.101, "c": 8.289, "beta": 109.11}, "sites": [["Ba", "2a", 0, 0, 0], ["Ba", "4g", 0, 0.3321, 0], ["Ca", "2d", 0, 0.5, 0.5], ["La", "4h", 0, 0.1663, 0.5], ["Te", "4i", 0.2469, 0, 0.7278], ["Te", "8j", 0.2401, 0.3354, 0.7269]], "relaxed_in": "r²SCAN+rVV10", "starting_structure": "a calculated one from the Alexandria database"}, "ground_state": {"method": "r²SCAN+rVV10", "program": "our DFT code", "energy_above_hull_meV_per_atom": 33, "magnetic_order": "none"}, "run_times": {"this_property": ["Our DFT code, r²SCAN+rVV10 single point with Bader charges (12 atoms, 6×6×6 k-mesh): 20 s on 16 vCPUs (AMD EPYC)."]}}